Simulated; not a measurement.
{"material": "amorphous Y₀.₆Al₀.₄O₁.₅ on 4H-SiC", "family": "amorphous insulators on GaN and silicon carbide", "design": {"channel": "4H-SiC", "host": "Y", "guest": "Al", "share": 0.4, "nitrogen": 0}, "what": "one cell of amorphous Y₀.₆Al₀.₄O₁.₅", "formula": "Al17Y25O63", "method": "Quenched from the melt with the learned potential PET-MAD, which also gave the vibrations, and relaxed with its cell in r²SCAN (our DFT code). The gap with vibrations is from one snapshot, so its difference from the gap at rest is noisy. A gap is at Γ. It passes over one filled level for every 20 anions, and up to as many empty ones that are spread over fewer than ten atoms. The optical permittivity is from r²SCAN in VASP.", "check_against_measurements": {"summary": "Barriers for holes were compared with 18 photoemission values from three groups, mostly of simple oxides on GaN. A change of insulator within one group's values was 0.63 eV off, against 1.03 eV for predicting no change, but among the metal oxides alone it was hardly better than predicting no change. Barriers for electrons failed the same check (1.6 eV off, no better than no change), and oxynitrides, the interface's own dipole and the other properties are unchecked.", "properties": {"barrier for holes": {"bar": "missed, with an error in a change of 0.63 eV, where 0.5 was allowed and predicting no change gives 1.03", "least_change_taken_as_resolved": "0.65 eV"}}, "failed": {"barrier for electrons": "an error in a change of 1.63 eV, against a bar of 0.50 and 1.60 for predicting no change"}}, "known_limit": "Against 12 measured cases on GaN and SiC, ten of this method's conduction edges were within about 0.8 eV, as often high as low. MgO's was about 3 eV too low, and that of an oxide of Al and Ti 1.5 eV too high. So a change in the barrier for electrons between insulators was no better than predicting none.", "caveats": ["By our own rule, a cell is partly crystallised if its cations' strongest Bragg peak is over half a perfect crystal's. Glassy ones have 0.15 to 0.4 of it, and some lie between.", "The hybrid's gaps of these glasses can miss those of real films by about 2 eV either way. Silica's is 9.9 eV against a measured 8.9 (Afanas'ev and Stesmans, 2000), and MgO's barriers on GaN are 2.3 eV for holes and 0.1 for electrons, against a measured 1.2 and 2.8 (Supardan and colleagues, 2019)."], "quench_ps": 13.8, "partly_crystallised": false, "density_g_cm3": 4.198, "optical_permittivity_zz": 3.276, "gap_ev": {"r2scan": 4.194, "hse06": 5.218, "dielectric_dependent_pbe0": 6.466, "dielectric_dependent_pbe0_with_vibrations": 5.87}, "cations": {"Al": {"anions_around": 4.176, "median_bond_angstrom": 1.769}, "Y": {"anions_around": 6.24, "median_bond_angstrom": 2.292}}, "largest_force_left_ev_angstrom": 0.047, "structure_from_learned_potential": {"lattice_angstrom": [[11.344, 0.0, 0.0], [0.0, 11.344, 0.0], [0.0, 0.0, 11.344]], "sites_fractional": [["O", 0.1555, 0.1978, 0.6316], ["Al", 0.0684, 0.8397, 0.7479], ["Y", 0.7701, 0.9261, 0.2426], ["Y", 0.9867, 0.5747, 0.6535], ["Al", 0.2957, 0.6807, 0.6984], ["O", 0.6823, 0.6264, 0.0079], ["O", 0.4434, 0.4541, 0.0572], ["Al", 0.374, 0.3806, 0.1741], ["O", 0.1118, 0.988, 0.7211], ["O", 0.3342, 0.9141, 0.132], ["Y", 0.6085, 0.248, 0.4402], ["O", 0.3958, 0.2315, 0.1239], ["O", 0.5978, 0.0461, 0.5687], ["Al", 0.2344, 0.453, 0.8154], ["O", 0.2962, 0.7084, 0.0159], ["O", 0.7905, 0.4949, 0.6696], ["O", 0.8015, 0.7255, 0.201], ["O", 0.5117, 0.5497, 0.5722], ["O", 0.5447, 0.2392, 0.7693], ["Y", 0.1741, 0.7665, 0.157], ["O", 0.3046, 0.9615, 0.8946], ["O", 0.0981, 0.9544, 0.1612], ["Al", 0.8394, 0.3453, 0.6376], ["O", 0.5699, 0.4709, 0.8423], ["O", 0.5022, 0.785, 0.4518], ["O", 0.3991, 0.0679, 0.3235], ["O", 0.8902, 0.09, 0.2074], ["Y", 0.9302, 0.5937, 0.278], ["O", 0.0692, 0.7134, 0.3132], ["O", 0.5784, 0.1199, 0.0123], ["O", 0.6326, 0.2955, 0.2327], ["Y", 0.4153, 0.6089, 0.4156], ["Y", 0.082, 0.3331, 0.0512], ["Y", 0.3016, 0.1538, 0.4704], ["O", 0.3954, 0.801, 0.7019], ["O", 0.7514, 0.2455, 0.5644], ["O", 0.8109, 0.92, 0.0543], ["O", 0.924, 0.2183, 0.0121], ["Y", 0.471, 0.6097, 0.9497], ["O", 0.1476, 0.4523, 0.6873], ["Al", 0.3908, 0.9379, 0.7697], ["Y", 0.4462, 0.8769, 0.2948], ["O", 0.3012, 0.7479, 0.3157], ["O", 0.8635, 0.937, 0.641], ["O", 0.8586, 0.3131, 0.7868], ["O", 0.8848, 0.903, 0.4065], ["Y", 0.7908, 0.0619, 0.5161], ["Al", 0.6034, 0.4493, 0.2788], ["O", 0.9272, 0.6072, 0.8426], ["Y", 0.0249, 0.0375, 0.3295], ["Y", 0.4666, 0.405, 0.6919], ["Al", 0.5128, 0.1194, 0.6784], ["O", 0.1423, 0.4763, 0.9351], ["O", 0.9694, 0.389, 0.5667], ["Y", 0.2279, 0.1365, 0.8108], ["Y", 0.5741, 0.8545, 0.6148], ["O", 0.3136, 0.3192, 0.823], ["Al", 0.6888, 0.627, 0.1636], ["O", 0.152, 0.1555, 0.9927], ["O", 0.9239, 0.4544, 0.0256], ["Y", 0.8183, 0.3136, 0.1565], ["Y", 0.6289, 0.9474, 0.9565], ["O", 0.4959, 0.8085, 0.9491], ["O", 0.1634, 0.7217, 0.7666], ["O", 0.1699, 0.9862, 0.4772], ["Y", 0.52, 0.2935, 0.9537], ["Al", 0.3563, 0.8485, 0.9943], ["O", 0.9689, 0.8743, 0.8653], ["O", 0.7529, 0.4916, 0.2103], ["Al", 0.8156, 0.2186, 0.898], ["O", 0.811, 0.0694, 0.8615], ["O", 0.5683, 0.6112, 0.2598], ["Y", 0.2593, 0.0892, 0.1456], ["Al", 0.0827, 0.0613, 0.589], ["Y", 0.699, 0.5799, 0.5266], ["Al", 0.1142, 0.3417, 0.5824], ["Al", 0.8762, 0.8024, 0.5292], ["Al", 0.1348, 0.3301, 0.308], ["O", 0.1937, 0.3435, 0.4498], ["O", 0.3472, 0.5578, 0.7845], ["O", 0.5902, 0.9266, 0.1758], ["Y", 0.551, 0.123, 0.1965], ["Al", 0.0175, 0.5629, 0.9623], ["O", 0.1614, 0.1747, 0.2929], ["O", 0.7361, 0.831, 0.836], ["Y", 0.1672, 0.7816, 0.4577], ["O", 0.4515, 0.2461, 0.5538], ["O", 0.6852, 0.0839, 0.3477], ["O", 0.5376, 0.9859, 0.7779], ["O", 0.2669, 0.6495, 0.548], ["Al", 0.8402, 0.9341, 0.7911], ["O", 0.8912, 0.6353, 0.4708], ["O", 0.7174, 0.3148, 0.9773], ["O", 0.6647, 0.4288, 0.4203], ["O", 0.7291, 0.7669, 0.5646], ["Y", 0.8461, 0.7493, 0.982], ["O", 0.974, 0.1203, 0.4995], ["O", 0.3583, 0.063, 0.6753], ["Y", 0.7623, 0.479, 0.8741], ["Y", 0.9674, 0.0322, 0.0314], ["O", 0.9955, 0.3747, 0.25], ["O", 0.0185, 0.6761, 0.0667], ["O", 0.219, 0.3882, 0.1893], ["O", 0.4444, 0.4224, 0.3075], ["O", 0.015, 0.7741, 0.6062]]}, "structure_after_r2scan": {"lattice_angstrom": [[11.453, 0.069, -0.358], [0.069, 11.231, -0.084], [-0.358, -0.084, 11.357]], "sites_fractional": [["O", 0.1286, 0.193, 0.6443], ["Al", 0.0729, 0.8423, 0.7447], ["Y", 0.7829, 0.8982, 0.2284], ["Y", 0.986, 0.5773, 0.6505], ["Al", 0.2925, 0.6766, 0.7067], ["O", 0.7156, 0.6358, 0.9739], ["O", 0.4093, 0.4396, 0.0459], ["Al", 0.3629, 0.3756, 0.1734], ["O", 0.1265, 0.9825, 0.7198], ["O", 0.3641, 0.9223, 0.1483], ["Y", 0.5798, 0.3189, 0.4523], ["O", 0.3846, 0.2212, 0.1409], ["O", 0.603, 0.0316, 0.5745], ["Al", 0.235, 0.4477, 0.8194], ["O", 0.3121, 0.7185, 0.0267], ["O", 0.7795, 0.5048, 0.6673], ["O", 0.8151, 0.7082, 0.1995], ["O", 0.5174, 0.489, 0.559], ["O", 0.5418, 0.2234, 0.7862], ["Y", 0.1783, 0.7594, 0.1565], ["O", 0.3217, 0.9621, 0.9007], ["O", 0.1016, 0.9467, 0.1656], ["Al", 0.8316, 0.3562, 0.6407], ["O", 0.5682, 0.4644, 0.864], ["O", 0.5237, 0.7322, 0.4711], ["O", 0.3894, 0.0573, 0.3518], ["O", 0.8769, 0.076, 0.2034], ["Y", 0.9273, 0.564, 0.2852], ["O", 0.0746, 0.686, 0.3056], ["O", 0.5926, 0.1073, 0.0437], ["O", 0.6021, 0.3175, 0.174], ["Y", 0.3964, 0.591, 0.4333], ["Y", 0.0732, 0.3365, 0.0582], ["Y", 0.2851, 0.1398, 0.4891], ["O", 0.3967, 0.7928, 0.7058], ["O", 0.7258, 0.2668, 0.5735], ["O", 0.8106, 0.9072, 0.0413], ["O", 0.9237, 0.2175, 0.0265], ["Y", 0.4715, 0.605, 0.9745], ["O", 0.139, 0.4525, 0.6916], ["Al", 0.3849, 0.9352, 0.766], ["Y", 0.4513, 0.8732, 0.3291], ["O", 0.3023, 0.7493, 0.3335], ["O", 0.8992, 0.0079, 0.6429], ["O", 0.865, 0.314, 0.7871], ["O", 0.893, 0.8985, 0.3963], ["Y", 0.7735, 0.0928, 0.4984], ["Al", 0.5982, 0.4631, 0.2363], ["O", 0.9351, 0.6061, 0.8281], ["Y", 0.0207, 0.0408, 0.3321], ["Y", 0.4629, 0.3891, 0.7145], ["Al", 0.5091, 0.1172, 0.6728], ["O", 0.1506, 0.4706, 0.9391], ["O", 0.9559, 0.3913, 0.5667], ["Y", 0.2229, 0.1323, 0.8175], ["Y", 0.5947, 0.8517, 0.6407], ["O", 0.3093, 0.3105, 0.816], ["Al", 0.7162, 0.6145, 0.1248], ["O", 0.1449, 0.1483, 0.9961], ["O", 0.937, 0.4691, 0.0165], ["Y", 0.7984, 0.2796, 0.1711], ["Y", 0.6396, 0.9586, 0.9391], ["O", 0.5189, 0.8134, 0.9716], ["O", 0.1613, 0.7182, 0.7662], ["O", 0.1447, 0.9808, 0.4848], ["Y", 0.5318, 0.2893, 0.9772], ["Al", 0.3795, 0.8561, 0.009], ["O", 0.9716, 0.8865, 0.852], ["O", 0.7651, 0.4778, 0.1841], ["Al", 0.8248, 0.2245, 0.8998], ["O", 0.8114, 0.0742, 0.8692], ["O", 0.5705, 0.6006, 0.1603], ["Y", 0.2553, 0.0814, 0.1564], ["Al", 0.0451, 0.0585, 0.597], ["Y", 0.6856, 0.5988, 0.5187], ["Al", 0.0991, 0.3368, 0.5891], ["Al", 0.8815, 0.7887, 0.5025], ["Al", 0.1321, 0.3234, 0.3169], ["O", 0.1841, 0.3382, 0.4645], ["O", 0.3462, 0.5522, 0.7897], ["O", 0.6091, 0.9366, 0.2628], ["Y", 0.543, 0.1219, 0.2209], ["Al", 0.0311, 0.5666, 0.9504], ["O", 0.1608, 0.1688, 0.2997], ["O", 0.7406, 0.8538, 0.794], ["Y", 0.158, 0.7773, 0.4549], ["O", 0.449, 0.2352, 0.5638], ["O", 0.6822, 0.1823, 0.3477], ["O", 0.5312, 0.982, 0.7754], ["O", 0.2606, 0.6437, 0.5543], ["Al", 0.8501, 0.9592, 0.7735], ["O", 0.8861, 0.631, 0.4645], ["O", 0.7255, 0.3108, 0.9747], ["O", 0.6679, 0.4731, 0.3802], ["O", 0.746, 0.7873, 0.5585], ["Y", 0.8624, 0.7528, 0.9449], ["O", 0.9606, 0.1383, 0.4791], ["O", 0.3525, 0.0592, 0.6707], ["Y", 0.7656, 0.4765, 0.8727], ["Y", 0.9671, 0.0289, 0.0328], ["O", 0.991, 0.3638, 0.2543], ["O", 0.0362, 0.6971, 0.0349], ["O", 0.2134, 0.3866, 0.2053], ["O", 0.4472, 0.4368, 0.2999], ["O", 0.0078, 0.7806, 0.6031]]}, "run_times": ["r²SCAN and HSE06 on the channel's crystal in our DFT code (8 atoms): 8 s on 16 vCPUs (Intel Xeon).", "melt, quench and vibrations of the glass with PET-MAD, 6 runs (105 atoms): 1,989 to 2,184 s each on 4 vCPUs (AMD EPYC).", "r²SCAN relaxation of the glass in our DFT code, 6 runs (105 atoms): 94 to 702 s each on 16 vCPUs (AMD EPYC, Intel Xeon).", "levels of the glass in our DFT code, once with HSE06 and twice with dielectric-dependent PBE0, 6 runs (105 atoms): 182 to 399 s each on 16 vCPUs (AMD EPYC, Intel Xeon).", "melt and quench of the insulator on the channel with PET-MAD, 10 runs (280 atoms): 709 to 1,714 s each on 16 vCPUs (AMD EPYC, Intel Xeon).", "r²SCAN relaxation of the stack in our DFT code, 10 runs (376 atoms): 167 to 367 s each on 16 vCPUs (AMD EPYC)."]}